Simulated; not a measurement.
{"material": "amorphous Zr₄₄Hf₃₇Ta₁₉ oxide", "family": "amorphous high-κ oxides", "design": {"base": "Zr", "second": "Ta", "second_percent": 19, "third": "Hf", "third_percent": 37, "fourth": null, "fourth_percent": 0, "nitrogen": 0}, "nominal_atomic_percent": {"Hf": 11.95, "O": 67.69, "Ta": 6.14, "Zr": 14.22}, "method": "One cell of this glass, which learned potentials quenched from the melt and DFT then relaxed. One cell's values scatter about the glass's. Springs kept the hot anions from pairing. So fast a quench leaves more disorder than a real glass has, and the composition may really crystallise or unmix. VASP then calculated the cells in r²SCAN+rVV10 at one k-point, without spin. A cell counts as relaxed if no force is over 0.15 eV/Å. A learned potential proposes how the ions follow a strain or a field, and directions in which it slides are pinned. That can leave one cell's modulus a fifth too high. The moduli are Voigt's averages, an upper bound. Neighbours are counted within 1.32 times the cation's usual distance to its three nearest anions, and their means are over the cations. The mean bond length averages each kind of bond's median. The formation energy is from the elements' crystals and molecules, whose runs had their own cutoff and k-meshes, with no correction. The electrons' responses are plain r²SCAN's. The spectrum is of independent electrons on a finer mesh, with the empty bands raised by HSE06's shift. Tauc's line is fitted where α is 30,000 to 200,000 per cm, and no gap is given where it ends well below the cells' lowest transitions. The index is at 633 nm, from ε∞ in a finite field, with that spectrum's dispersion.", "check_against_measurements": {"summary": "Against measurements on dense films and bulk glasses of oxides and oxynitrides, this method's mean error, and its root-mean-square error in a change, were: density 1% low and 5% (45 cases); Young's modulus 18% low and 21% (29 cases); index 1% high and 3% (34 cases); dielectric constant κ 3% low and 37% (76 cases); Tauc gap 13% low and 23% (31 cases, and 1 with no value). Over amorphous materials of all sorts, they were 1% high and 2% for 50 bond lengths, and 1% high and 13% for 53 coordination numbers. No formation energy or thermal conductivity was compared.", "properties": {"density": {"bar": "met", "least_change_taken_as_resolved": "12%"}, "Young's modulus": {"bar": "missed, with an error in a change of 21% (23% among films), against a bar of 11% and 64% for predicting no change", "least_change_taken_as_resolved": "26%"}, "refractive index": {"bar": "missed, with an error in a change of 4.1% among films, against a bar of 3.5% and 19% for predicting no change", "least_change_taken_as_resolved": "7%"}, "dielectric constant κ": {"bar": "missed, with an error in a change of 37% (45% among films), against a bar of 15% and 90% for predicting no change", "least_change_taken_as_resolved": "57%"}, "Tauc gap": {"bar": "missed, with an error in a change of 23%, against a bar of 9% and 39% for predicting no change", "least_change_taken_as_resolved": "26%"}, "mean bond length": {"bar": "missed, with an error in a change of 2.7% among films, against a bar of 2% and 22% for predicting no change", "least_change_taken_as_resolved": "4%"}, "mean coordination number": {"bar": "missed, with an error in a change of 13% (15% among films), against a bar of 10% and 69% for predicting no change", "least_change_taken_as_resolved": "17%"}}}, "known_limit": "In the comparison with measurements, five of nine films with much La or Zr had a calculated κ of 1.6 to 1.8 times the measured one, though two of LaLuO₃ had a third too little. So a rise in κ that comes from adding either may not be real.", "atoms_in_the_cell": {"Hf": 12, "O": 67, "Ta": 6, "Zr": 14}, "density_g_per_cm3": 7.362, "youngs_modulus_gpa": 145.083, "mean_coordination": 6.375, "mean_bond_length_angstrom": 2.095, "formation_energy_ev_per_atom": -3.552, "bulk_modulus_gpa": 114.894, "shear_modulus_gpa": 56.254, "failures": [], "structure_from_the_learned_potential": {"cubic_cell_side_angstrom": 10.787, "positions_angstrom": {"Hf": [[4.728, 6.695, 1.124], [6.731, 9.735, 7.639], [7.526, 1.301, 1.613], [3.391, 6.198, 4.149], [3.18, 10.152, 7.206], [0.573, 7.825, 5.192], [4.263, 4.51, 8.775], [0.24, 9.569, 8.81], [1.475, 4.503, 6.533], [10.441, 4.751, 9.102], [2.406, 7.122, 9.39], [10.332, 6.887, 0.697]], "O": [[7.634, 6.306, 6.556], [8.234, 8.864, 6.55], [9.14, 0.818, 0.514], [6.993, 2.118, 10.661], [4.805, 4.57, 4.457], [4.069, 10.243, 3.149], [4.159, 6.6, 8.314], [7.354, 8.269, 3.902], [0.98, 4.103, 2.448], [8.72, 2.827, 7.363], [1.426, 9.728, 5.726], [5.63, 4.894, 7.23], [3.482, 5.616, 10.491], [1.516, 0.535, 7.921], [7.523, 3.277, 4.926], [0.696, 5.309, 10.746], [0.497, 3.235, 8.056], [7.56, 3.18, 2.172], [8.748, 5.731, 1.429], [10.432, 1.765, 3.042], [8.861, 8.306, 1.143], [9.004, 3.686, 10.042], [4.763, 7.474, 2.991], [5.31, 2.191, 3.579], [9.954, 8.838, 4.129], [0.902, 10.605, 10.411], [9.889, 0.571, 8.467], [6.675, 10.667, 5.723], [5.965, 8.633, 1.108], [4.914, 9.077, 7.226], [2.972, 3.211, 9.743], [3.882, 0.188, 8.976], [1.5, 2.154, 5.706], [3.128, 5.726, 2.165], [2.399, 4.168, 4.599], [3.22, 3.73, 7.058], [1.566, 5.62, 8.305], [3.478, 0.393, 5.482], [2.153, 8.738, 8.205], [1.849, 6.313, 5.633], [3.885, 3.092, 1.462], [1.15, 2.301, 0.507], [7.613, 5.497, 3.952], [9.903, 5.529, 7.3], [5.831, 4.997, 1.891], [9.045, 8.889, 9.043], [9.112, 6.436, 9.525], [0.075, 7.031, 2.522], [5.281, 2.263, 6.484], [2.517, 1.662, 3.398], [2.365, 8.195, 4.001], [10.611, 8.11, 7.131], [7.106, 0.895, 8.124], [10.519, 3.756, 5.261], [6.923, 7.696, 8.357], [9.826, 6.385, 4.886], [6.481, 6.451, 10.78], [3.262, 0.573, 0.652], [3.697, 8.225, 10.739], [6.449, 9.805, 9.743], [1.127, 10.309, 2.69], [0.674, 7.962, 10.117], [9.236, 0.867, 5.612], [7.55, 10.697, 3.098], [4.714, 6.996, 5.5], [5.645, 0.404, 1.441], [5.881, 4.178, 9.769]], "Ta": [[6.345, 4.114, 3.517], [5.62, 6.699, 7.059], [8.914, 7.32, 7.695], [2.357, 10.106, 4.054], [4.093, 1.47, 2.236], [0.856, 2.949, 3.851]], "Zr": [[7.286, 4.476, 0.362], [8.449, 1.813, 9.33], [2.292, 4.249, 0.868], [8.73, 4.801, 5.662], [0.222, 0.741, 1.323], [5.885, 9.246, 2.982], [4.665, 10.011, 10.66], [7.162, 1.778, 6.266], [3.733, 2.563, 5.365], [10.621, 1.67, 6.875], [8.478, 9.964, 4.784], [2.251, 1.361, 9.722], [7.516, 8.141, 10.454], [8.866, 7.036, 3.176]]}}, "structure_relaxed_by_dft": {"cubic_cell_side_angstrom": 10.795, "positions_angstrom": {"Hf": [[4.741, 6.693, 1.117], [6.741, 9.743, 7.65], [7.534, 1.296, 1.612], [3.397, 6.199, 4.152], [3.172, 10.144, 7.214], [0.576, 7.828, 5.152], [4.262, 4.516, 8.774], [0.235, 9.567, 8.812], [1.454, 4.523, 6.539], [10.459, 4.783, 9.122], [2.406, 7.128, 9.414], [10.374, 6.898, 0.736]], "O": [[7.638, 6.311, 6.573], [8.247, 8.884, 6.566], [9.145, 0.827, 0.507], [6.998, 2.118, 10.669], [4.794, 4.575, 4.449], [4.076, 10.254, 3.157], [4.161, 6.612, 8.327], [7.351, 8.27, 3.925], [0.989, 4.096, 2.44], [8.71, 2.833, 7.363], [1.434, 9.716, 5.726], [5.626, 4.899, 7.233], [3.499, 5.617, 10.499], [1.512, 0.525, 7.912], [7.507, 3.285, 4.943], [0.721, 5.334, 10.766], [0.478, 3.253, 8.053], [7.563, 3.182, 2.17], [8.778, 5.747, 1.44], [10.432, 1.765, 3.03], [8.886, 8.311, 1.151], [9.013, 3.71, 10.037], [4.762, 7.471, 2.993], [5.322, 2.197, 3.579], [9.944, 8.852, 4.136], [0.908, 10.618, 10.404], [9.9, 0.579, 8.486], [6.667, 10.672, 5.733], [5.968, 8.633, 1.106], [4.918, 9.076, 7.234], [2.983, 3.213, 9.746], [3.871, 0.175, 8.978], [1.49, 2.152, 5.708], [3.148, 5.718, 2.166], [2.383, 4.171, 4.607], [3.205, 3.749, 7.056], [1.571, 5.627, 8.316], [3.474, 0.394, 5.493], [2.149, 8.728, 8.206], [1.85, 6.326, 5.627], [3.907, 3.087, 1.463], [1.155, 2.301, 0.494], [7.62, 5.493, 3.956], [9.917, 5.525, 7.301], [5.84, 5.007, 1.89], [9.054, 8.907, 9.043], [9.153, 6.459, 9.529], [0.094, 7.039, 2.575], [5.268, 2.266, 6.506], [2.517, 1.657, 3.409], [2.366, 8.203, 3.979], [10.623, 8.109, 7.122], [7.124, 0.885, 8.133], [10.52, 3.768, 5.254], [6.933, 7.705, 8.369], [9.824, 6.396, 4.904], [6.506, 6.454, 10.786], [3.268, 0.581, 0.648], [3.701, 8.227, 10.747], [6.457, 9.807, 9.75], [1.136, 10.32, 2.68], [0.676, 7.979, 10.136], [9.235, 0.866, 5.627], [7.55, 10.7, 3.092], [4.714, 6.997, 5.507], [5.649, 0.405, 1.432], [5.879, 4.182, 9.783]], "Ta": [[6.344, 4.105, 3.513], [5.624, 6.713, 7.074], [8.936, 7.325, 7.689], [2.361, 10.125, 4.056], [4.104, 1.459, 2.236], [0.854, 2.947, 3.853]], "Zr": [[7.293, 4.472, 0.359], [8.458, 1.822, 9.342], [2.312, 4.246, 0.873], [8.732, 4.802, 5.673], [0.226, 0.738, 1.315], [5.878, 9.23, 2.991], [4.669, 10.015, 10.666], [7.149, 1.782, 6.284], [3.722, 2.574, 5.372], [10.625, 1.671, 6.887], [8.467, 9.979, 4.791], [2.249, 1.364, 9.716], [7.537, 8.143, 10.461], [8.86, 7.037, 3.189]]}}, "run_times": ["melt and quench on the learned potential PET-MAD-S 1.6 (with VASP's single points, to correct its pressure), 6 runs (99 to 102 atoms): 3,062 to 4,533 s each on 4 vCPUs (Intel Xeon).", "r²SCAN+rVV10 relaxation in VASP, 6 runs (99 to 102 atoms): 318 to 616 s each on 16 vCPUs (AMD EPYC, Intel Xeon).", "r²SCAN response to a field in VASP, 4 runs (99 atoms): 962 to 2,833 s each on 16 vCPUs (AMD EPYC, Intel Xeon).", "r²SCAN+rVV10 force constants in VASP, 4 runs (99 atoms): 455 to 946 s each on 16 vCPUs (AMD EPYC, Intel Xeon).", "r²SCAN+rVV10 elastic constants in VASP, 6 runs (99 to 102 atoms): 996 to 1,662 s each on 16 vCPUs (AMD EPYC, Intel Xeon).", "HSE06 levels in VASP, 4 runs (99 atoms): 162 to 428 s each on 16 vCPUs (AMD EPYC, Intel Xeon).", "r²SCAN optical spectrum in VASP, 4 runs (99 atoms): 475 to 1,246 s each on 16 vCPUs (AMD EPYC, Intel Xeon)."]}